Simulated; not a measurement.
{"series": "Ru on B's site in different crystals, at a charge of +1, as a scatterer of heat", "what_changes": "the host, in order of its own conductivity", "about": "These values are gathered from the members' own records, and the series may have further members that aren't given here. A pair of members is compared in the methods that have both. The methods disagree on it if two put it in opposite orders, each by more than any stated margin, and it's otherwise too close to tell if one is within that margin. Signs are counted likewise. A percentage is null where the mean size is within the margin. Agreement between methods doesn't show that they're right.", "quantities": [{"quantity": "the thermal resistivity that 1e20 defects per cm³ add at 300 K, in m K/kW", "methods_and_checks": ["Each value is from VASP's force constants in that method, our T-matrix for one defect, and phono3py's Boltzmann equation, with our own sum over the three lowest branches. HSE06 and PBEsol take part of their force constants from r²SCAN, so the three aren't independent. Scattering by free carriers is left out, and for dopants that give them the measured added resistivity is typically four times r²SCAN's. For other impurities r²SCAN's is typically off by a factor of 1.6, either way. Both missed our pass mark of 1.5. Defects nearly always lower the conductivity, so the tally of signs says little here."], "members": [{"member": "BP", "r²SCAN": 4.8, "HSE06": 4.49, "PBEsol": 4.73}, {"member": "cubic BN", "r²SCAN": 1.75, "HSE06": 1.66, "PBEsol": 1.67}, {"member": "BAs", "r²SCAN": 6.29, "HSE06": 6.05, "PBEsol": 6.15}], "agreement": {"all methods": {"on_each_member's_sign": {"agree": 3, "disagree": 0}, "on_each_pair's_order": {"agree": 3, "disagree": 0}}, "HSE06 against r²SCAN": {"on_each_member's_sign": {"agree": 3, "disagree": 0}, "on_each_pair's_order": {"agree": 3, "disagree": 0}, "mean_difference": -0.213, "mean_absolute_difference_as_percent_of_the_mean_size": 5.0, "mean_absolute_difference_in_changes_between_members_as_percent_of_their_mean_size": 4.8}, "PBEsol against r²SCAN": {"on_each_member's_sign": {"agree": 3, "disagree": 0}, "on_each_pair's_order": {"agree": 3, "disagree": 0}, "mean_difference": -0.0967, "mean_absolute_difference_as_percent_of_the_mean_size": 2.3, "mean_absolute_difference_in_changes_between_members_as_percent_of_their_mean_size": 1.5}}}, {"quantity": "the fall in the conductivity, as a mean over directions, at 300 K with 1e20 defects per cm³, in per cent", "methods_and_checks": ["Each value is from VASP's force constants in that method, our T-matrix for one defect, and phono3py's Boltzmann equation, with our own sum over the three lowest branches. HSE06 and PBEsol take part of their force constants from r²SCAN, so the three aren't independent. Scattering by free carriers is left out, and for dopants that give them the measured added resistivity is typically four times r²SCAN's. For other impurities r²SCAN's is typically off by a factor of 1.6, either way. Both missed our pass mark of 1.5. Defects nearly always lower the conductivity, so the tally of signs says little here."], "members": [{"member": "BP", "r²SCAN": 68.4, "HSE06": 69.7, "PBEsol": 69.2}, {"member": "cubic BN", "r²SCAN": 58.0, "HSE06": 59.3, "PBEsol": 58.5}, {"member": "BAs", "r²SCAN": 90.1, "HSE06": 90.7, "PBEsol": 88.5}], "agreement": {"margin": 1.0, "all methods": {"on_each_member's_sign": {"agree": 3, "disagree": 0}, "on_each_pair's_order": {"agree": 3, "disagree": 0}}, "HSE06 against r²SCAN": {"on_each_member's_sign": {"agree": 3, "disagree": 0}, "on_each_pair's_order": {"agree": 3, "disagree": 0}, "mean_difference": 1.07, "mean_absolute_difference_as_percent_of_the_mean_size": 1.5, "mean_absolute_difference_in_changes_between_members_as_percent_of_their_mean_size": 2.2}, "PBEsol against r²SCAN": {"on_each_member's_sign": {"agree": 3, "disagree": 0}, "on_each_pair's_order": {"agree": 3, "disagree": 0}, "mean_difference": -0.1, "mean_absolute_difference_as_percent_of_the_mean_size": 1.3, "mean_absolute_difference_in_changes_between_members_as_percent_of_their_mean_size": 7.5}}}, {"quantity": "the guest's mean stiffness against being moved alone, as a change in per cent from that of the atom that it replaces", "methods_and_checks": ["Each value is from VASP's force constants in that method, our T-matrix for one defect, and phono3py's Boltzmann equation, with our own sum over the three lowest branches. HSE06 and PBEsol take part of their force constants from r²SCAN, so the three aren't independent. Scattering by free carriers is left out, and for dopants that give them the measured added resistivity is typically four times r²SCAN's. For other impurities r²SCAN's is typically off by a factor of 1.6, either way. Both missed our pass mark of 1.5."], "members": [{"member": "BP", "r²SCAN": 36.0, "HSE06": 29.0, "PBEsol": 33.0}, {"member": "cubic BN", "r²SCAN": 15.0, "HSE06": 14.0, "PBEsol": 10.0}, {"member": "BAs", "r²SCAN": 42.0, "HSE06": 35.0, "PBEsol": 39.0}], "agreement": {"margin": 2.0, "all methods": {"on_each_member's_sign": {"agree": 3, "disagree": 0}, "on_each_pair's_order": {"agree": 3, "disagree": 0}}, "HSE06 against r²SCAN": {"on_each_member's_sign": {"agree": 3, "disagree": 0}, "on_each_pair's_order": {"agree": 3, "disagree": 0}, "mean_difference": -5.0, "mean_absolute_difference_as_percent_of_the_mean_size": 16.1, "mean_absolute_difference_in_changes_between_members_as_percent_of_their_mean_size": 22.2}, "PBEsol against r²SCAN": {"on_each_member's_sign": {"agree": 3, "disagree": 0}, "on_each_pair's_order": {"agree": 3, "disagree": 0}, "mean_difference": -3.67, "mean_absolute_difference_as_percent_of_the_mean_size": 11.8, "mean_absolute_difference_in_changes_between_members_as_percent_of_their_mean_size": 7.4}}}]}